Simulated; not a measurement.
{"formula": "SrNdCuSe2S", "space_group": "Cmcm", "property": "band gap", "method": {"name": "HSE06, without phonons or spin–orbit coupling", "program": "our DFT code", "known_error": "In our tests on 80 compounds of Cu or Ag, HSE06 missed the measured gap by 0.35 eV on average, and was usually too narrow."}, "notes": ["Real 4f levels can lie within the gap, and absorb light below it.", "Coordinates of k are in the reciprocal axes of the conventional cell.", "The remaining notes are on the crystal's structure and ground state.", "Nd is calculated as trivalent, with its 4f electrons held in the core, so their moment and levels are left out. Its PAW file is pslibrary's, regenerated with an added f projector that was set by agreement with VASP."], "values": {"band_gap_eV": 1.79, "gap_type": "indirect", "valence_top_at": "Γ", "conduction_bottom_at": "zone-boundary point k = (0, 1, 0)", "least_direct_gap_eV": 2.18, "least_direct_gap_at": "zone-boundary point k = (0, 1, 0)"}, "structure": {"cell": {"a": 4.106, "b": 13.432, "c": 10.663}, "sites": [["Sr", "4c", 0, 0.2615, 0.25], ["Nd", "4a", 0, 0, 0], ["Cu", "4c", 0, 0.5259, 0.25], ["Se", "8f", 0, 0.3555, 0.5737], ["S", "4c", 0, 0.9277, 0.25]], "relaxed_in": "r²SCAN", "starting_structure": "a calculated one from the Open Quantum Materials Database"}, "ground_state": {"method": "r²SCAN", "program": "our DFT code", "energy_above_hull_meV_per_atom": 2, "band_gap_eV": 1.27, "magnetic_order_without_4f_moments": "none"}, "run_times": {"this_property": ["Our DFT code, HSE06 single point with band energies (12 atoms, 81 k-points, bands at 5 k-points): 4.9 min on 16 vCPUs (Intel Xeon)."]}}